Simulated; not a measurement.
{"formula": "Na3RhH4", "space_group": "Cmcm", "property": "relaxed structure and formation energy", "method": {"name": "r²SCAN", "program": "dft", "known_error": "On compounds other than oxides and halides in our tests, it missed measured formation enthalpies by 0.06 eV per atom and volumes by 1.6% on average. Its competing phases and elements may have used any of our builds. Put on one zero, their energies agreed within 0.13 meV per atom in nine of ten, but about one magnetic run in fifty ended in another state."}, "notes": ["A learned potential took the relaxation's first steps, and DFT finished it. No distortion of lower symmetry was looked for, except any that an order of spins or orbitals brings, so the crystal may be unstable against one.", "The hull is built from a list of measured and predicted phases of these elements, in the same method. Most of those were relaxed by a learned potential and then loosely by DFT, which in a few left the potential's cell as it was.", "In our tests the cohesive energies of 22 transition metals missed by 0.4 eV per atom on average, and a compound carries its elements' errors in proportion.", "The formation energy leaves out zero-point energy, which matters with so much hydrogen.", "A label such as Na1 counts that element's sites, in the structure's order.", "The formation energy is relative to bcc Na, fcc Rh and H₂ molecules.", "Our list of phases has no other structure of this formula, so none was compared."], "values": {"formation_energy_eV_per_atom": -0.339, "energy_above_hull_meV_per_atom": 7, "cohesive_energy_eV_per_atom": 2.59, "band_gap_eV": 0.97, "gap_is_direct": false, "least_direct_gap_eV": 1.01, "density_g_per_cm3": 2.75, "volume_Å3_per_atom": 13.29, "magnetic_order": "none", "dimensions_of_bonding": 3, "is_polar": false, "nearest_neighbours_Å": {"Rh–H": 1.67, "Na–H": 2.24}, "neighbours": {"Na1": "6 H (2 at 2.31 and 4 at 2.56 Å)", "Na2": "5 H at 2.24 to 2.47 Å", "Rh": "4 H (2 at 1.67 and 2 at 1.68 Å) [RhH₄ square, angles 85 to 93°]", "H1": "1 Rh at 1.68 Å and 4 Na (2 at 2.29, 1 at 2.31 and 1 at 2.47 Å)", "H2": "1 Rh at 1.67 Å and 4 Na (1 at 2.24, 1 at 2.41 and 2 at 2.56 Å)"}, "shortest_distances_of_other_pairs_Å": {"Na–Rh": 2.85, "Na–Na": 3.15}, "lowest_mixture_of_other_formulas": [{"formula": "Na3RhH6", "space_group": "Pnma", "share_of_atoms": 0.833, "formation_energy_eV_per_atom": -0.415, "structure_is_from": "the Materials Project"}, {"formula": "Na", "share_of_atoms": 0.125}, {"formula": "Rh", "share_of_atoms": 0.042}], "energy_above_that_mixture_meV_per_atom": 7}, "structure": {"cell": {"a": 4.473, "b": 9.761, "c": 9.741}, "sites": [["Na", "4c", 0, 0.0199, 0.25], ["Na", "8f", 0, 0.3338, 0.0765], ["Rh", "4c", 0, 0.7006, 0.25], ["H", "8f", 0, 0.1808, 0.625], ["H", "8f", 0, 0.4258, 0.6346]], "relaxed_in": "r²SCAN", "before_relaxation": {"source": "a guess, made by putting other elements into another crystal's structure, and relaxing or resizing it with learned potentials", "space_group": "Cmcm", "cell": {"a": 4.442, "b": 9.747, "c": 9.738}, "sites": [["Na", "4c", 0, 0.0231, 0.25], ["Na", "8f", 0, 0.335, 0.0782], ["Rh", "4c", 0, 0.7017, 0.25], ["H", "8f", 0, 0.179, 0.6259], ["H", "8f", 0, 0.424, 0.6331]]}}, "notes_on_the_results": {"notes": ["Through its 6 H, Na1 shares edges with 6 Na and 3 Rh, and corners with 6 Na (Na–H–Na 119 to 159°). Through its 5 H, Na2 shares edges with 5 Na and 1 Rh, and corners with 5 Na (Na–H–Na 119 to 159°) and 3 Rh. Through its 4 H, Rh shares edges with 5 Na, and corners with 6 Na.", "The relaxed crystal is itself among the listed phases, one built by analogy with a form of Li₃RhH₄.", "No moments survive from a start with parallel spins.", "The band gap is indirect, from a point near k = (0.5, 0.04, 0.04) to a point near k = (0.56, 0, 0). At their nearest, the two edges' k-points lie 0.09 Å⁻¹ apart. The least direct gap lies at a point near k = (0.56, 0, 0). Here k is in the reciprocal axes of the conventional cell.", "At its size, the gap in r²SCAN is typically 20 to 40% too narrow, by our tests, and can be under half the real one."]}, "run_times": {"relaxation_and_ground_state": ["The learned potential PET-MAD, first guess at the structure, which DFT may not use (16 atoms): 20 s on 4 vCPUs (AMD EPYC).", "r²SCAN single point, 2 runs (16 atoms): 7 s (48 k-points, spin-polarised) and 7 s (180 k-points) on 4 vCPUs (AMD EPYC).", "r²SCAN relaxation (16 atoms, 48 k-points, 4 steps): 12 s on 4 vCPUs (AMD EPYC).", "r²SCAN single point with band energies (16 atoms, 48 k-points, bands at 76 k-points): 3 s on 16 vCPUs (AMD EPYC).", "r²SCAN single point with band energies, 2 runs (16 atoms, 48 k-points): 5 s (bands at 26 k-points) and 9 s (bands at 24 k-points) on 4 vCPUs (AMD EPYC).", "Together these used 4.8 vCPU-minutes."]}}